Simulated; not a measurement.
{"formula": "Mn2Rh3In", "space_group": "Cmmm", "property": "relaxed structure and formation energy", "method": {"name": "r²SCAN", "program": "dft", "known_error": "On magnetic metals in our tests, it missed measured formation enthalpies by 0.08 eV per atom and volumes by 2% on average. Its competing phases and elements may have used any of our builds. Put on one zero, their energies agreed within 0.13 meV per atom in nine of ten, but about one magnetic run in fifty ended in another state."}, "notes": ["A learned potential took the relaxation's first steps, and DFT finished it. No distortion of lower symmetry was looked for, except any that an order of spins or orbitals brings, so the crystal may be unstable against one.", "The hull is built from a list of measured and predicted phases of these elements, in the same method. Most of those were relaxed by a learned potential and then loosely by DFT, which in a few left the potential's cell as it was.", "In our tests the cohesive energies of 22 transition metals missed by 0.4 eV per atom on average, and a compound carries its elements' errors in proportion.", "The states at the Fermi level are averaged over about 0.1 eV.", "A label such as Rh1 counts that element's sites, in the structure's order.", "The formation energy is relative to antiferromagnetic δ-Mn (lower in r²SCAN than its usual form), fcc Rh and tetragonal In.", "Our list of phases has no other structure of this formula, so none was compared.", "r²SCAN can give a metal moments that are too large, or that the real one lacks, and can choose the wrong order.", "r²SCAN's large moments on Mn made several metals' volumes over 5% too large in our tests."], "values": {"formation_energy_eV_per_atom": -0.473, "energy_above_hull_meV_per_atom": 17, "cohesive_energy_eV_per_atom": 4.67, "band_gap_eV": 0.0, "states_at_fermi_level_per_eV_per_atom": 0.42, "unenhanced_sommerfeld_coefficient_mJ_per_K2_per_mol_of_atoms": 0.99, "density_g_per_cm3": 9.91, "volume_Å3_per_atom": 14.9, "magnetic_order": "antiferromagnetic", "kind_of_order_is_decided_in_this_method": true, "net_moment_μB_per_formula_unit": 0.0, "dimensions_of_bonding": 3, "is_polar": false, "nearest_neighbours_Å": {"Mn–Rh": 2.63, "Rh–In": 2.68}, "neighbours": {"Mn": "8 Rh (2 at 2.63, 4 at 2.68 and 2 at 2.71 Å), 2 Mn at 3.03 Å and 2 In at 3.10 Å", "Rh1": "4 In at 2.68 Å, 4 Mn at 2.71 Å and 6 Rh (4 at 3.11 and 2 at 3.15 Å)", "Rh2": "6 Mn (2 at 2.63 and 4 at 2.68 Å), 2 In at 2.72 Å and 6 Rh (2 at 3.01, 2 at 3.11 and 2 at 3.15 Å)", "In": "8 Rh (4 at 2.68 and 4 at 2.72 Å), 4 Mn at 3.10 Å and 2 In at 3.15 Å"}, "lowest_mixture_of_other_formulas": [{"formula": "Rh2MnIn", "space_group": "Fm-3m", "share_of_atoms": 0.667, "formation_energy_eV_per_atom": -0.525, "structure_is_from": "the Materials Project"}, {"formula": "MnRh", "space_group": "Pm-3m", "share_of_atoms": 0.333, "formation_energy_eV_per_atom": -0.42, "structure_is_from": "the Materials Project"}], "energy_above_that_mixture_meV_per_atom": 17}, "structure": {"cell": {"a": 4.343, "b": 13.065, "c": 3.151}, "sites": [["Mn", "4i", 0, 0.331, 0], ["Rh", "2c", 0.5, 0, 0.5], ["Rh", "4j", 0, 0.1701, 0.5], ["In", "2a", 0, 0, 0]], "relaxed_in": "r²SCAN", "before_relaxation": {"source": "a calculated one from the Alexandria database", "space_group": "Cmmm", "cell": {"a": 4.398, "b": 13.141, "c": 3.125}, "sites": [["Mn", "4i", 0, 0.3331, 0], ["Rh", "2c", 0.5, 0, 0.5], ["Rh", "4j", 0, 0.1738, 0.5], ["In", "2a", 0, 0, 0]]}}, "run_times": {"relaxation_and_ground_state": ["The learned potential PET-OMat, first guess at the structure, which DFT may not use (6 atoms): 9 s on 4 vCPUs (AMD EPYC).", "r²SCAN single point, 9 runs (6 atoms, spin-polarised): from 10 s (96 k-points) to 28 s (972 k-points) on 4 vCPUs, summing to 2.9 min.", "r²SCAN single point, 11 runs (12 atoms, spin-polarised): from 9 s (243 k-points, light settings) to 21 s (378 k-points, light settings) on 16 vCPUs (AMD EPYC), summing to 2.5 min.", "r²SCAN relaxation, 4 runs (spin-polarised): from 12 s (6 atoms, 384 k-points, 5 steps) to 26 s (12 atoms, 192 k-points, 6 steps) on 16 vCPUs, summing to 79 s.", "r²SCAN single point with band energies (12 atoms, 486 k-points, bands at 219 k-points, spin-polarised): 36 s on 16 vCPUs (AMD EPYC).", "Together these used 83 vCPU-minutes."]}}